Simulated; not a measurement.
{"formula": "MgMnTi2O6", "space_group": "R3", "property": "infrared spectrum", "method": {"name": "r²SCAN+U (U = 1.7 eV on Mn and 1.4 eV on Ti), from the harmonic vibrations at Γ and the Born charges, with those charges from Berry phases, and with the electronic permittivity in HSE06", "program": "dft", "known_error": "In our tests of r²SCAN on 200 measured infrared and Raman lines of 41 crystals, half of the frequencies were within 1.6% and nine in ten within 7%, soft ones worst, but no intensity was compared with a measurement; none of those tests was on a magnet."}, "notes": ["In our tests HSE06's electronic permittivity was 5% below the measured one in MnO, and 7 to 25% below PBEsol+U's in four oxides.", "By symmetry, the optical modes are 9A + 9E, seen in both Raman and infrared spectra.", "Only a few kinds of bond are examined in naming a mode's motion, so it may also stretch others.", "The magnetic order has less symmetry than the atoms, and the modes are averaged over its domains, so any splitting that it causes is left out.", "The lines are at their harmonic, transverse frequencies. Stability away from Γ wasn't calculated. Intensities are areas, averaged over directions and for a mole of the formula as it's written. A relative one has the largest as 100. Brackets give the direction of the field that is absorbed. Only the main shares of the kinetic energy are given.", "The remaining notes are on the crystal's structure and ground state.", "In our tests on oxides of divalent Mn or Ni, the gap in r²SCAN with a U was mostly too narrow, by up to 1.8 eV.", "r²SCAN+U can choose the wrong magnetic order, or give one to a crystal that really has none."], "structure": {"cell": {"a": 5.108, "c": 14.042}, "sites": [["Mg", "3a", 0, 0, 0], ["Mn", "3a", 0, 0, 0.2847], ["Ti", "3a", 0, 0, 0.4978], ["Ti", "3a", 0, 0, 0.7901], ["O", "9b", 0.0157, 0.6499, 0.067], ["O", "9b", 0.0511, 0.3511, 0.5579]], "relaxed_in": "r²SCAN+U (U = 1.7 eV on Mn and 1.4 eV on Ti)", "starting_structure": "a calculated one from the Materials Project"}, "values": {"infrared_active_lines": 18, "strongest_line_cm-1": 528, "its_intensity_km_per_mol": 2638, "total_intensity_km_per_mol": 11582, "highest_polar_longitudinal_frequency_cm-1": 791, "lines": [{"frequency_cm-1": 183, "symmetry": "A (∥ c)", "relative_intensity": 5, "raman_active": true, "kinetic_energy": "Mn 61%, Ti 19%"}, {"frequency_cm-1": 215, "symmetry": "E (⊥ c)", "relative_intensity": 7, "raman_active": true, "kinetic_energy": "Mn 68%, Ti 16%, O 15%"}, {"frequency_cm-1": 244, "symmetry": "A (∥ c)", "relative_intensity": 6, "raman_active": true, "kinetic_energy": "Ti 77%"}, {"frequency_cm-1": 274, "symmetry": "E (⊥ c)", "relative_intensity": 21, "raman_active": true, "kinetic_energy": "O 77%"}, {"frequency_cm-1": 289, "symmetry": "E (⊥ c)", "relative_intensity": 72, "raman_active": true, "kinetic_energy": "O 67%, Ti 19%"}, {"frequency_cm-1": 303, "symmetry": "A (∥ c)", "relative_intensity": 30, "raman_active": true, "kinetic_energy": "Mg 58%, O 37%"}, {"frequency_cm-1": 315, "symmetry": "E (⊥ c)", "relative_intensity": 54, "raman_active": true, "kinetic_energy": "Mg 45%, O 30%, Ti 26%"}, {"frequency_cm-1": 344, "symmetry": "E (⊥ c)", "relative_intensity": 13, "raman_active": true, "kinetic_energy": "O 43%, Ti 32%, Mg 23%"}, {"frequency_cm-1": 378, "symmetry": "A (∥ c)", "relative_intensity": 0, "raman_active": true, "kinetic_energy": "O 99%"}, {"frequency_cm-1": 392, "symmetry": "A (∥ c)", "relative_intensity": 2, "raman_active": true, "kinetic_energy": "O 59%, Mg 21%, Ti 17%"}, {"frequency_cm-1": 428, "symmetry": "E (⊥ c)", "relative_intensity": 80, "raman_active": true, "kinetic_energy": "O 92%"}, {"frequency_cm-1": 476, "symmetry": "E (⊥ c)", "relative_intensity": 0, "raman_active": true, "kinetic_energy": "O 67%, Ti 27%"}, {"frequency_cm-1": 481, "symmetry": "A (∥ c)", "relative_intensity": 0, "raman_active": true, "kinetic_energy": "O 99%", "motion": "stretches Ti–O"}, {"frequency_cm-1": 499, "symmetry": "A (∥ c)", "relative_intensity": 38, "raman_active": true, "kinetic_energy": "O 59%, Ti 38%", "motion": "stretches Ti–O"}, {"frequency_cm-1": 528, "symmetry": "E (⊥ c)", "relative_intensity": 100, "raman_active": true, "kinetic_energy": "O 87%", "motion": "stretches Ti–O"}, {"frequency_cm-1": 617, "symmetry": "E (⊥ c)", "relative_intensity": 0, "raman_active": true, "kinetic_energy": "O 87%", "motion": "stretches Ti–O"}, {"frequency_cm-1": 680, "symmetry": "A (∥ c)", "relative_intensity": 6, "raman_active": true, "kinetic_energy": "O 97%", "motion": "stretches Ti–O"}, {"frequency_cm-1": 699, "symmetry": "A (∥ c)", "relative_intensity": 5, "raman_active": true, "kinetic_energy": "O 96%", "motion": "stretches Ti–O"}]}, "ground_state": {"method": "r²SCAN+U", "program": "dft", "energy_above_hull_meV_per_atom": 3, "magnetic_order": "antiferromagnetic"}, "notes_on_the_results": {"notes": ["The Born charges, as means over directions and each element's atoms, are 2.42 for Mg, 2.58 for Mn, 4.83 for Ti and −2.44 for O. A line's dipole needn't follow from the mean Born charges, since their principal values run from 3.25 to 5.61 for Ti and from −3.68 to −1.32 for O."]}, "run_times": {"this_property": ["r²SCAN+U finite-difference Γ-point phonons with their ground state (20 atoms, 72 k-points, spin-polarised): 6.4 min on one H100 GPU.", "r²SCAN+U single point with Berry-phase polarisation, 52 runs (20 atoms, 144 k-points, spin-polarised): 69 s to 3.8 min each on 16 vCPUs, summing to 91 min.", "r²SCAN+U single point with Berry-phase polarisation, 9 runs (20 atoms, 144 k-points, spin-polarised): 18 to 20 s each on one H100 GPU, summing to 2.9 min.", "HSE06 single point (20 atoms, 24 k-points, spin-polarised): 24 s on 16 vCPUs (AMD EPYC).", "HSE06 DFPT permittivity and Born charges with their ground state (20 atoms, 24 k-points, spin-polarised): 8.6 min on 32 vCPUs (AMD EPYC).", "Together these used 29 vCPU-hours and 9.3 min of an H100."]}}